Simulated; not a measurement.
{"formula": "CsRh(SO4)2", "space_group": "P-3", "property": "refractive index and optical absorption", "method": {"name": "r²SCAN by independent particles, moved to HSE06's gap, without excitons, local fields, phonons or spin–orbit coupling", "program": "dft", "known_error": "In our tests on 54 crystals with direct gaps over 1.2 eV, it missed the refractive index measured below the gap by 3% on average, while Abbe numbers were about a quarter too high, and absorption near the edge was often only half the measured."}, "notes": ["If this gap lies between the filled and the empty d levels of Rh, excitations within that shell can absorb light far below it.", "The onsets share the error of HSE06's gap. In our tests on 13 compounds of Ru, Rh or Os without moments, to which it gave under 2.3 eV, HSE06's gap was always wider than the measured one, by 0.35 eV on average.", "The remaining notes are on the crystal's structure and ground state.", "In our tests on compounds of Rh, Ir, Pd, Pt or Au with oxygen or a halogen, the gap in r²SCAN was typically 30 to 50% narrower than HSE06's, which may itself be too wide."], "structure": {"cell": {"a": 4.78, "c": 9.047}, "sites": [["Cs", "1a", 0, 0, 0], ["Rh", "1b", 0, 0, 0.5], ["S", "2d", "1/3", "2/3", 0.3118], ["O", "2d", "1/3", "2/3", 0.151], ["O", "6g", 0.0486, 0.3607, 0.3647]], "relaxed_in": "r²SCAN", "starting_structure": "a calculated one, made by putting other elements into a structure from the Materials Project or the Crystallography Open Database and relaxing it with the learned potential PET-OMat"}, "values": {"refractive_index_at_long_wavelengths": 1.76, "electronic_permittivity": 3.08, "refractive_index_at_589_nm": 1.79, "refractive_index_at_589_nm_by_polarisation": {"across c": 1.79, "along c": 1.78}, "birefringence_at_long_wavelengths": 0.006, "birefringence_at_589_nm": 0.01, "abbe_number": 29, "onset_of_direct_absorption_at_1_per_μm_eV": 4.01, "onset_above_band_gap_eV": 0.02, "onset_of_direct_absorption_at_10_per_μm_eV": 4.15, "direct_absorption_at_589_nm_per_μm": 0, "efficiency_of_an_ideal_solar_cell_0.5_μm_thick_by_direct_absorption_percent": 0.0}, "ground_state": {"method": "r²SCAN", "program": "dft", "energy_above_hull_meV_per_atom": 0, "magnetic_order": "none"}, "notes_on_the_results": {"notes": ["Every transition is moved up by 1.64 eV, which makes the least direct gap 4.01 eV, as in HSE06. The band gap in HSE06 is 3.99 eV, and without phonons nothing is absorbed between the two.", "The transition across r²SCAN's least direct gap, at L, is forbidden or nearly so: its Kane energy 2|p|²/m is under 0.01 eV. No transition at that point up to 3.0 eV higher has a mean Kane energy of 1 eV.", "The polarisations' onsets lie close together: their spread, from where one reaches 1 per μm to where all do, is 0.03 eV.", "Up to 11 eV, the mean ε₂, smoothed by 0.1 eV, has 5 peaks, of which the lowest in energy and the most prominent are 1.9 at 4.5 eV, 4.3 at 5.7 eV, 3.4 at 7.4 eV and 0.95 at 8.7 eV."]}, "run_times": {"this_property": ["HSE06 single point with band energies (12 atoms, 75 k-points, bands at 4 k-points): 32 s on 16 vCPUs (Intel Xeon).", "r²SCAN single point with independent-particle optics (12 atoms, 108 k-points, 86 bands, k·p interpolation between the k-points): 43 s on 4 vCPUs (Intel Xeon).", "r²SCAN single point with independent-particle optics (12 atoms, 108 k-points, 1 k-point for the optics, 23 empty bands): 19 s on 4 vCPUs (Intel Xeon).", "Together these used 13 vCPU-minutes."]}}